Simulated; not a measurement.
{"series": "Loss of NH2 from M(NH2)3(NMe2) as a radical, in the gas", "what_changes": "the central atom, M", "about": "These values are gathered from the members' own records, and the series may have further members that aren't given here. A pair of members is compared in the methods that have both. The methods disagree on it if two put it in opposite orders, each by more than any stated margin, and it's otherwise too close to tell if one is within that margin. Signs are counted likewise. A percentage is null where the mean size is within the margin. Agreement between methods doesn't show that they're right.", "quantities": [{"quantity": "the reaction's enthalpy at 298 K, in kJ/mol", "methods_and_checks": [{"for": ["Ti(NH2)3(NMe2)", "Zr(NH2)3(NMe2)", "Hf(NH2)3(NMe2)"], "about": "Single points, in Gaussian bases, on PBE0-D3(BJ) structures, with shared vibrational and spin–orbit terms. CCSD(T) is in a triple-zeta basis, with MP2's correction to quadruple zeta. A member may never have been made. The check that follows covers only the members that are marked as within it. On 30 measured transition metals' bond enthalpies (nearly all to F, Cl or methyl, and none of them to Zr or Hf), ωB97M-V is off by a mean of 18 kJ/mol (4.8%), and passes the marks that were set beforehand."}, {"for": ["Si(NH2)3(NMe2)", "Sn(NH2)3(NMe2)"], "about": "Single points, in Gaussian bases, on PBE0-D3(BJ) structures, with shared vibrational and spin–orbit terms. CCSD(T) is in a triple-zeta basis, with MP2's correction to quadruple zeta. A member may never have been made. The check that follows covers only the members that are marked as within it. On 36 measured main-group bond enthalpies (nearly all to H, halogens or alkyls, and none of them to Ga or In), ωB97M-V is off by a mean of 10 kJ/mol (3.1%), and passes the marks that were set beforehand."}], "members": [{"member": "Ti(NH2)3(NMe2)", "ωB97M-V": 350.3, "PBE0-D3(BJ)": 349.1, "r²SCAN-D4": 360.9, "ωB97M(2)": 367.4, "CCSD(T)": 370.8}, {"member": "Zr(NH2)3(NMe2)", "ωB97M-V": 416.1, "PBE0-D3(BJ)": 397.8, "r²SCAN-D4": 390.1, "ωB97M(2)": 414.5, "CCSD(T)": 410.0}, {"member": "Hf(NH2)3(NMe2)", "note": "In PBE0-D3(BJ), Hf(NH2)3(NMe2) keeps 1 stray imaginary mode, of up to 50i cm⁻¹, which pushing the atoms that way didn't remove.", "ωB97M-V": 444.0, "PBE0-D3(BJ)": 423.5, "r²SCAN-D4": 416.9, "ωB97M(2)": 442.8, "CCSD(T)": 438.4}, {"member": "Si(NH2)3(NMe2)", "ωB97M-V": 478.1, "PBE0-D3(BJ)": 450.2, "r²SCAN-D4": 439.3, "ωB97M(2)": 477.3, "CCSD(T)": 470.8}, {"member": "Sn(NH2)3(NMe2)", "ωB97M-V": 302.1, "PBE0-D3(BJ)": 281.8, "r²SCAN-D4": 260.5, "ωB97M(2)": 308.0, "CCSD(T)": 303.4}], "agreement": {"margin": 4.0, "all methods": {"on_each_member's_sign": {"agree": 5, "disagree": 0}, "on_each_pair's_order": {"agree": 10, "disagree": 0}}, "PBE0-D3(BJ) against ωB97M-V": {"on_each_member's_sign": {"agree": 5, "disagree": 0}, "on_each_pair's_order": {"agree": 10, "disagree": 0}, "mean_difference": -17.6, "mean_absolute_difference_as_percent_of_the_mean_size": 4.4, "mean_absolute_difference_in_changes_between_members_as_percent_of_their_mean_size": 12.5}, "r²SCAN-D4 against ωB97M-V": {"on_each_member's_sign": {"agree": 5, "disagree": 0}, "on_each_pair's_order": {"agree": 10, "disagree": 0}, "mean_difference": -24.6, "mean_absolute_difference_as_percent_of_the_mean_size": 7.2, "mean_absolute_difference_in_changes_between_members_as_percent_of_their_mean_size": 26.3}, "ωB97M(2) against ωB97M-V": {"on_each_member's_sign": {"agree": 5, "disagree": 0}, "on_each_pair's_order": {"agree": 10, "disagree": 0}, "mean_difference": 3.88, "mean_absolute_difference_as_percent_of_the_mean_size": 1.3, "mean_absolute_difference_in_changes_between_members_as_percent_of_their_mean_size": 10.0}, "CCSD(T) against ωB97M-V": {"on_each_member's_sign": {"agree": 5, "disagree": 0}, "on_each_pair's_order": {"agree": 10, "disagree": 0}, "mean_difference": 0.56, "mean_absolute_difference_as_percent_of_the_mean_size": 2.0, "mean_absolute_difference_in_changes_between_members_as_percent_of_their_mean_size": 14.1}}}, {"quantity": "the length of the bond that breaks, in Å", "methods_and_checks": ["Relaxed in PBE0-D3(BJ), in the DFT code. On 33 measured gas-phase bond lengths, PBE0-D3(BJ) is off by a mean of 0.009 Å (0.5%), and passes the marks that were set beforehand."], "members": [{"member": "Ti(NH2)3(NMe2)", "PBE0-D3(BJ)": 1.906}, {"member": "Zr(NH2)3(NMe2)", "PBE0-D3(BJ)": 2.056}, {"member": "Hf(NH2)3(NMe2)", "PBE0-D3(BJ)": 2.041}, {"member": "Si(NH2)3(NMe2)", "PBE0-D3(BJ)": 1.721}, {"member": "Sn(NH2)3(NMe2)", "PBE0-D3(BJ)": 2.026}]}]}